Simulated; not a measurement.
{"formula": "KZnGaF6", "space_group": "Imma", "property": "orbital make-up of the electronic states", "method": {"name": "r²SCAN, with Löwdin's projections of the states", "program": "our DFT code", "known_error": "In our tests on 61 crystals, our DFT code and VASP agreed within 0.05 eV on a centre and 1 point on a share nine times in ten, but another choice of orbitals often changes a share by 10 to 60% of itself, and typically moves a centre by 0.1 eV, or by 0.3 for an early metal's d and 0.7 for a metal's p."}, "notes": ["Our DFT code projects the states on free atoms' orbitals, made orthogonal by Löwdin's method, and our own script averages over energy, so counts and shares are approximate.", "A shell's centre is the mean energy of the middle 80% of its filled states, over all its element's atoms, and its marks are the means around their 10% and 90% points. Its count includes its share of the bonds, so a formally empty shell has one too.", "What a shell has below the lowest energy that is counted, as in the 2s bands of N, O and F, is left out, so its count can be short.", "In our tests against measurement (in arXiv:1505.05245 and arXiv:2007.11150), r²SCAN put the d states of Zn and Cd 1.6 to 3.2 eV too high.", "Energies are from the valence-band top, and states are counted down to −12 eV, or −17 for K 3p, Zn 3d and Ga 4s. A shell may have gaps between its marks, so its centre is a mean and needn't be a level. Weight in a distant band can pull a mark far out, and the centre too.", "The shares of the highest filled and the lowest empty state are means over any states that are degenerate with them. Those within 0.3 eV can differ, since a flatter band nearby can outweigh that state.", "The remaining notes are on the crystal's structure and ground state.", "The gap of a halide in r²SCAN is typically 25 to 35% too narrow, by our tests."], "caution": "Some of these results are doubtful; see the notes after them.", "values": {"filled_shells": {"K 3p": {"electrons_per_atom": 6.0, "centre_eV": -11.58, "lower_mark_eV": -11.6, "upper_mark_eV": -11.6}, "Zn 3d": {"electrons_per_atom": 10.0, "centre_eV": -2.95, "lower_mark_eV": -4.7, "upper_mark_eV": -0.9}, "Ga 4s": {"electrons_per_atom": 0.4, "centre_eV": -6.69, "lower_mark_eV": -7.2, "upper_mark_eV": -4.4}, "Ga 4p": {"electrons_per_atom": 0.5, "centre_eV": -4.53, "lower_mark_eV": -5.9, "upper_mark_eV": -2.6}, "F 2p": {"electrons_per_atom": 5.7, "centre_eV": -3.01, "lower_mark_eV": -5.2, "upper_mark_eV": -1.5}}, "shares_within_0.3_eV_of_the_valence_band_top_percent": {"F 2p": 55, "Zn 3d": 42, "the rest": 2}, "shares_within_0.3_eV_of_the_conduction_band_bottom_percent": {"Ga 4s": 18, "F 2p": 5, "Ga 4p": 1, "the rest": 77}, "shares_of_the_highest_filled_state_percent": {"F 2p": 58, "Zn 3d": 41, "the rest": 2}, "shares_of_the_lowest_empty_state_percent": {"Ga 4s": 17, "F 2p": 4, "the rest": 79}}, "structure": {"cell": {"a": 7.083, "b": 7.294, "c": 10.282}, "sites": [["K", "4e", 0, 0.25, 0.5972], ["Zn", "4c", 0.25, 0.25, 0.25], ["Ga", "4a", 0, 0, 0], ["F", "4e", 0, 0.25, 0.332], ["F", "4e", 0, 0.25, 0.9442], ["F", "16j", 0.1908, 0.0424, 0.1222]], "relaxed_in": "r²SCAN", "starting_structure": "a calculated one from the Alexandria database"}, "ground_state": {"method": "r²SCAN", "program": "our DFT code", "energy_above_hull_meV_per_atom": 22, "magnetic_order": "none"}, "notes_on_the_results": {"notes": ["The highest energy at which K 3p holds most of the states is −11.55 eV, and the next band begins 4.25 eV above that.", "The rest of the states lies in shells that aren't named, such as most elements' outer s, or in no orbital, as between the atoms. At the conduction-band bottom it is so large that the named shells are a poor description. Most metals' empty p shells aren't projected on, so their neighbours' counts and shares take in part of that weight."]}, "run_times": {"this_property": ["Our DFT code, r²SCAN single point with density of states (18 atoms, 5×5×5 k-mesh, 11×11×11 k-mesh for the density of states): 44 s on 16 vCPUs (Intel Xeon)."]}}